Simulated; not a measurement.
{"subject": "Segregation of B as an interstitial to the Σ7 (321)[-111] symmetric tilt boundary of NiAl (CsCl type)", "series": ["Guests as interstitials at the Σ7 (321)[-111] symmetric tilt boundary of NiAl (CsCl type), in which the guest changes", "B as an interstitial at the grain boundaries of NiAl (CsCl type), in which the boundary changes"], "method": "Plane-wave PAW r²SCAN, at a cutoff of 480 eV, with no spin–orbit coupling, zero-point energy or entropy. The periodic cell has 204 sites and one guest for every 0.92 nm² of the boundary, 9.1 Å from its images. Its size is fixed, and its second boundary, whose atoms are held, is 13.2 Å away. The learned potential PET-MAD proposed forms at the boundary from 66 starts. r²SCAN relaxed 6 of those forms, mostly the likeliest to be lowest. The perfect crystal, in a cell of 128 sites, was searched likewise. Throughout, the perfect crystal included, the guest is an added atom. It may prefer another sort of site, which isn't compared here. A guest beside a vacancy wasn't tried, and a large one may lie lower there. Relaxations ran to 0.015 eV/Å, looser than the program's default, on 4 k-points with a Gaussian smearing of 0.25 eV. Each energy is a single point on 24 k-points, at a smearing of 0.15 eV, with a search for lower electronic states, extrapolated to no smearing. In those the program solves a few k-points and interpolates to the rest, which isn't its default, and the search's trials take a coarser mesh. The other cells' meshes are about as dense. The other methods are such single points on r²SCAN's lowest structures, scaled to their own volume of NiAl: PBEsol (360 eV, lengths × 0.9993) and RPBE (360 eV, lengths × 1.0186). Neighbours are an element's atoms up to 1.25 times as far as its nearest. A Bader charge is left out where the program warned that the basins are ill-defined. A segregation energy is a form's energy less that of the guest's lowest form in the perfect crystal, so a negative one means that the boundary binds it. Whether the guest would dissolve or precipitate isn't tested.", "known_errors": "In our tests on 6 cases in conducting compounds, twice the area moved the lowest segregation energy by 0.03 eV on average (3% of the mean size, and at most 0.05 eV), and the change in the work of separation by 0.02 eV on average (2% of the mean size, and at most 0.03 eV). Harder searches on other potentials found a form over 0.05 eV lower, in the bulk or at the boundary, in 1 of 20 random cases, and on the faces in 1 of 20. The wider cells were of NiAl, RuAl and TiN, the searches were in those, ZrN and TaN, and neither had a silicide or an antisite. An added guest in a conducting compound has many forms. ", "lab_check": "Too few measurements could be compared to pass or fail our segregation energies in conducting compounds. Against the only one, a loosely measured free energy in NiAl, r²SCAN bound the guest too strongly, by 438% of the measured size.", "clean_boundary": {"method": "r²SCAN", "crystal": "CsCl type", "sigma": 7, "disorientation_deg": 38.21, "energy_J_m2": 1.101, "excess_volume_A": 0.23, "work_of_separation_J_m2": 3.0, "roomiest_hole_radius_A": 1.91, "roomiest_hole_radius_in_the_bulk_A": 1.6, "repeat_in_coincidence_cells": 1, "found_by": "A search of 787 trials on interatomic potentials, ranked by the learned PET-MAD, varied the grains' slide, the boundary's number of atoms and its repeat, at the crystal's composition. r²SCAN relaxed the lowest candidates, and this is the lowest of those that ended soundly, or the simplest that ties with it."}, "in_the_perfect_crystal": [{"form": "interstitial", "r²SCAN": {"nearest_site_of_the_clean_cell_A": 1.43, "guest_to_neighbours_A": {"Ni": [1.79, 1.79], "Al": [2.13, 2.13, 2.13, 2.13]}, "guest_Voronoi_volume_A3": 8.1, "largest_move_of_the_host_A": 0.36, "guest_Bader_charge_e": -1.79}}], "at_the_boundary": [{"form": "interstitial, 0.3 Å from the plane", "such_places_per_nm2": 3.26, "r²SCAN": {"nearest_site_of_the_clean_cell_A": 1.45, "guest_to_neighbours_A": {"Ni": [1.98, 1.98, 2.06], "Al": [2.21, 2.28, 2.31, 2.42, 2.43]}, "guest_Voronoi_volume_A3": 9.1, "largest_move_of_the_host_A": 0.64, "guest_Bader_charge_e": -1.59, "segregation_energy_eV": -2.81}}, {"form": "interstitial, 0.5 Å from the plane", "such_places_per_nm2": 3.26, "r²SCAN": {"nearest_site_of_the_clean_cell_A": 1.21, "guest_to_neighbours_A": {"Ni": [1.98, 2.04, 2.06, 2.19], "Al": [2.15, 2.31, 2.53, 2.56]}, "guest_Voronoi_volume_A3": 9.5, "largest_move_of_the_host_A": 0.86, "guest_Bader_charge_e": -1.0, "segregation_energy_eV": -2.56}}, {"form": "interstitial, 1.8 Å from the plane", "such_places_per_nm2": 3.26, "r²SCAN": {"nearest_site_of_the_clean_cell_A": 0.94, "guest_to_neighbours_A": {"Ni": [1.96, 2.06, 2.08, 2.11, 2.37], "Al": [2.16, 2.31, 2.43]}, "guest_Voronoi_volume_A3": 8.7, "largest_move_of_the_host_A": 1.23, "guest_Bader_charge_e": -1.02, "segregation_energy_eV": -2.13}}, {"form": "interstitial, 0.7 Å from the plane", "such_places_per_nm2": 3.26, "r²SCAN": {"nearest_site_of_the_clean_cell_A": 1.63, "guest_to_neighbours_A": {"Ni": [1.91, 1.92, 1.98, 2.23], "Al": [2.16, 2.16, 2.35, 2.51]}, "guest_Voronoi_volume_A3": 8.0, "largest_move_of_the_host_A": 0.66, "guest_Bader_charge_e": -1.36, "segregation_energy_eV": -2.08}}, {"form": "interstitial, 1.0 Å from the plane", "such_places_per_nm2": 3.26, "r²SCAN": {"nearest_site_of_the_clean_cell_A": 1.25, "guest_to_neighbours_A": {"Ni": [1.9, 1.92, 1.97], "Al": [2.18, 2.22, 2.27, 2.6]}, "guest_Voronoi_volume_A3": 8.9, "largest_move_of_the_host_A": 1.13, "guest_Bader_charge_e": -1.46, "segregation_energy_eV": -2.05}}, {"form": "interstitial, 2.6 Å from the plane", "such_places_per_nm2": 3.26, "r²SCAN": {"nearest_site_of_the_clean_cell_A": 1.41, "guest_to_neighbours_A": {"Ni": [1.89, 1.99, 2.09], "Al": [2.11, 2.24, 2.34, 2.47, 2.55]}, "guest_Voronoi_volume_A3": 9.0, "largest_move_of_the_host_A": 0.52, "segregation_energy_eV": -1.97}}], "lowest_form": {"segregation_energy_eV": {"r²SCAN": -2.81, "PBEsol": -2.72, "RPBE": -2.4}, "agreement": "The methods agree on the sign. In r²SCAN, PBEsol and RPBE the boundary binds the guest. They span 0.41 eV, or 15% of the largest."}, "cohesion": {"method": "The cell is parted at the weakest cut that was found for the clean boundary (others may be as weak) by 13 Å of vacuum, with a dipole correction, and relaxed. The change in the work of separation is the guest's energy on the faces less that in its lowest form at the boundary (Rice and Wang's measure), so a positive one strengthens it and a negative one embrittles it. This is ideal brittle parting, with no plasticity, and it matters only as far as the guest gathers there. r²SCAN relaxed 3 of the potential's forms on the faces.", "lab_check": "Too few measurements could be compared to pass or fail our changes to cohesion in conducting compounds. r²SCAN had the right sign for 0 of 2 guests that mechanical tests find to strengthen NiAl's boundaries, or for 2 of 2 with the guest left where the cut finds it. No other compound was checked.", "with_the_guest_in_its_lowest_form_on_or_just_under_either_face": {"form": "added, in the outermost plane of a face that ends in Al and Ni", "r²SCAN": {"guest_to_neighbours_A": {"Ni": [1.95, 1.95, 1.96], "Al": [2.18]}, "largest_move_of_the_host_A": 0.28, "guest_Bader_charge_e": -0.45, "change_in_work_function_eV": 0.07, "segregation_energy_eV": -2.38}, "change_in_work_of_separation_eV_per_guest": {"r²SCAN": 0.42, "PBEsol": 0.46, "RPBE": 0.46}, "at_this_coverage": {"r²SCAN": {"J_m2": 0.07, "percent_of_the_clean_work": 2.4}}, "agreement": "The methods agree on the sign. In r²SCAN, PBEsol and RPBE it raises the work of separation of the boundary. They span 0.04 eV, or 9% of the largest."}, "with_the_guest_left_where_that_cut_finds_it": "the same form"}, "structure": {"about": "The lowest form at the boundary, relaxed in r²SCAN, in Å, from the guest outwards. The boundary is normal to z.", "cell": [[8.267, -6.186, 0.0], [6.614, 6.186, 0.0], [0.0, 0.0, 26.488]], "atoms": "B 0.00 0.00 0.00; Ni -0.88 -0.76 1.60; Ni 0.85 -0.43 -1.74; Ni 0.81 1.65 0.92; Al -0.14 1.79 -1.28; Al -0.09 -2.27 -0.25; Al 1.64 -0.69 1.47; Al -1.73 -0.42 -1.63; Al -1.66 1.54 0.88; Ni 2.33 1.79 -1.26; Al -0.02 1.09 3.14; Ni 2.39 -2.37 -0.21; Ni -2.62 1.84 -1.26; Ni -2.53 -2.40 -0.16; Al 3.31 -0.45 -1.56; Al -3.35 -0.70 1.41; Al 0.05 -2.88 2.43; Ni -0.95 -2.59 -2.58; Al 3.29 1.61 0.90; Ni -1.10 1.37 -3.41; Ni -0.89 3.79 -0.16; Al 1.44 1.37 -3.41; Al 1.55 -2.59 -2.56; Ni 2.45 1.06 3.07; Ni -2.50 1.03 3.06; Ni 0.86 -1.11 3.84; Al 1.55 3.80 -0.20; Al -0.12 -0.82 -4.06; Ni -0.74 3.33 2.36; Ni -4.10 -0.38 -1.04; Al -1.64 -1.11 3.91; Ni 4.08 -0.72 1.44; Ni -2.40 -2.85 2.39; Al 1.70 3.33 2.45; Ni 0.71 3.62 -2.55; Ni 2.58 -2.84 2.33; Ni -4.13 1.59 0.90; Ni 0.69 -4.34 -1.22; Ni -0.84 -4.51 0.90; Ni 2.38 -0.83 -3.98; Al -1.78 3.72 -2.48; Ni -2.57 -0.85 -4.09; Al -3.43 -2.48 -2.48; Al 1.64 -4.59 0.90; Al -3.51 1.30 -3.35; Al 3.33 -1.10 3.83; Al -3.25 3.30 2.41; Al 4.82 1.79 -1.24; Ni 3.88 1.39 -3.38; Al 4.84 -2.38 -0.21; Ni 4.03 -2.60 -2.56; Ni -0.84 0.66 5.39; Al -5.09 1.78 -1.24; Ni 0.82 2.88 4.67; Al 1.65 0.66 5.38; Al -1.65 2.86 4.61; Ni -4.11 -1.10 3.84; Ni 0.60 0.94 -5.63; Ni 0.64 -3.05 -4.83; Al -0.17 3.15 -4.84; Ni -0.83 -3.34 4.66; Al 4.94 1.07 3.07; Al -0.20 -4.89 -3.33; Al 1.67 -3.33 4.60; Ni 5.84 -0.36 -1.02; Al -4.98 1.07 3.08; Al -1.82 -3.05 -4.84; Al -1.85 0.94 -5.64; Ni 0.79 -5.14 3.05; Ni -5.83 -0.72 1.47; Ni 2.33 3.19 -4.80; Ni 2.22 -4.85 -3.38; Al 4.83 -0.81 -4.01; Ni -2.65 3.18 -4.78; Al 0.00 -1.54 6.16; Al -3.31 0.66 5.38; Al 3.31 2.86 4.63; Al 0.02 5.09 3.84; Al 3.11 0.93 -5.62; Al 3.14 -3.04 -4.83; Al -5.09 -0.82 -4.02; Ni -0.97 -1.29 -6.38; Al 1.50 -1.27 -6.33; Al 6.57 -0.66 1.38; Ni -0.91 5.34 -4.07; Ni 2.48 -1.55 6.14; Ni 4.14 0.65 5.36; Ni -2.49 -1.56 6.17; Ni -4.14 2.87 4.63; Al -6.66 -0.43 -1.54; Ni 5.82 -1.11 3.80; Ni -4.34 0.93 -5.58; Al -0.02 2.42 6.93; Al -3.46 -1.27 -6.36; Ni 3.98 -1.28 -6.34; Ni -1.00 2.70 -7.13; Al 0.00 -5.54 5.37; Ni 2.45 2.44 6.91; Ni -2.51 2.44 6.90; Ni 0.87 0.23 7.69; Ni -0.83 4.63 6.15; Al 1.48 2.70 -7.13; Al -1.63 0.22 7.65; Al 1.46 -5.26 -5.63; Ni 0.80 -3.76 6.89; Ni -5.79 0.65 5.35; Al -0.17 0.49 -7.90; Ni 5.58 0.91 -5.58; Al -0.18 -3.51 -7.13; Al 4.96 -1.54 6.14; Al -4.96 -1.54 6.16; Al -1.68 -3.77 6.93; Ni 0.68 4.90 -6.38; Al -1.81 4.91 -6.34; Ni 2.31 0.49 -7.90; Ni 2.30 -3.48 -7.11; Al 3.33 0.21 7.63; Ni -2.65 0.50 -7.91; Ni -2.65 -3.49 -7.12; Al -3.49 2.70 -7.11; Al 3.29 -3.77 6.91; Ni -4.09 0.23 7.69; Ni -0.83 -2.03 8.48; Ni 0.66 -1.72 -8.61; Al 1.65 -1.99 8.43; Al -1.84 -1.71 -8.66; Al 4.79 0.49 -7.88; Al -3.31 -1.99 8.44; Al 3.13 -1.71 -8.65; Al -5.13 0.50 -7.89; Ni -0.91 2.00 9.21; Ni 0.82 4.16 8.48; Al -1.66 4.19 8.43; Al 1.60 1.96 9.26; Ni 4.13 -2.03 8.47; Ni 5.83 0.22 7.68; Ni 0.62 2.25 -9.45; Al -0.18 4.47 -8.66; Ni 0.66 -5.70 -7.90; Ni -4.30 -1.72 -8.62; Al -1.85 2.25 -9.42; Al 0.04 -0.16 9.91; Al -3.35 1.97 9.25; Ni -2.64 4.46 -8.62; Al -6.59 0.22 7.63; Al 3.11 2.24 -9.42; Ni -2.38 -0.21 9.88; Al -0.05 -4.23 9.25; Ni 2.58 -0.21 9.88; Ni 4.04 1.99 9.20; Ni -0.96 0.10 -10.20; Al 1.51 0.07 -10.17; Ni -1.04 -3.94 -9.45; Al 1.46 -3.94 -9.42; Ni 2.39 -4.19 9.19; Ni -4.34 2.25 -9.45; Al -3.45 0.07 -10.18; Ni 4.00 0.10 -10.20; Ni 0.77 -2.46 10.69; Al -0.22 -2.17 -10.83; Al -4.92 -0.15 9.91; Al 5.00 -0.16 9.91; Al -1.70 -2.56 10.76; Ni 2.21 -2.21 -10.90; Al -0.05 3.63 10.77; Ni -2.75 -2.21 -10.90; Al 3.26 -2.56 10.76; Ni -0.73 5.97 9.88; Ni 2.43 3.73 10.70; Ni -2.53 3.73 10.69; Al 1.43 4.01 -10.84; Ni -1.10 3.98 -10.91; Ni -5.92 0.11 -10.20; Al -1.78 1.59 11.69; Al -0.13 1.81 -11.88; Al 4.73 -2.17 -10.83; Ni -0.87 -0.68 12.00; Al 6.47 0.07 -10.18; Al 1.62 -0.63 12.00; Ni 2.35 1.86 -11.78; Ni -2.61 1.86 -11.78; Al 3.18 1.59 11.69; Ni 0.62 1.52 12.15; Ni 0.67 -0.49 -12.35; Al -3.34 -0.63 12.00; Al -1.80 -0.45 -12.35; Ni 0.69 -4.33 -11.78; Al 1.53 -4.60 11.69; Ni 4.09 -0.68 12.00; Al 3.16 -0.45 -12.35; Al 4.83 1.81 -11.88; Ni -4.34 1.52 12.15; Ni -1.03 -4.66 12.15; Al -5.09 1.81 -11.88; Ni -4.29 -0.49 -12.35; Al -0.06 -2.67 13.04; Ni -5.83 -0.68 12.00; Ni 2.38 -2.64 13.07; Ni -0.93 3.55 13.07; Ni -2.58 -2.64 13.07; Ni 5.63 -0.49 -12.35; Al 1.60 3.52 13.04; Al 6.58 -0.63 12.00; Al -3.36 3.52 13.04; Al -6.77 -0.45 -12.35"}, "run_times": ["relaxations with the learned potential PET-MAD, which propose the guest's sites, 4 runs (128 to 204 atoms): 249 to 636 s each on 16 vCPUs (AMD EPYC).", "r²SCAN relaxation, 9 runs (128 to 129 atoms): 86 to 203 s each on 8 vCPUs (AMD EPYC).", "r²SCAN single point, with a search for lower electronic states, in the DFT code, 3 runs (128 to 204 atoms): 30 to 73 s each on one H200.", "r²SCAN single point, with a search for lower electronic states, in the DFT code, 7 runs (129 to 205 atoms): 258 to 1,419 s each on 16 vCPUs (AMD EPYC, Intel Xeon).", "PBEsol stresses of the perfect crystal, for its lattice, in the DFT code (2 atoms): 5 s on 16 vCPUs (AMD EPYC).", "PBEsol single point, with a search for lower electronic states, in the DFT code, 4 runs (128 to 205 atoms): 56 to 467 s each on 16 vCPUs (AMD EPYC, Intel Xeon).", "RPBE stresses of the perfect crystal, for its lattice, in the DFT code (2 atoms): 7 s on 16 vCPUs (AMD EPYC).", "RPBE single point, with a search for lower electronic states, in the DFT code, 4 runs (128 to 205 atoms): 88 to 1,021 s each on 16 vCPUs (AMD EPYC, Intel Xeon).", "r²SCAN relaxation, 2 runs (204 atoms): 14 s each on one H200.", "r²SCAN relaxation, 16 runs (204 to 205 atoms): 124 to 660 s each on 16 vCPUs (AMD EPYC, Intel Xeon).", "PBEsol single point, with a search for lower electronic states, in the DFT code, 2 runs (204 atoms): 28 s each on one H200.", "RPBE single point, with a search for lower electronic states, in the DFT code, 2 runs (204 atoms): 33 to 34 s each on one H200.", "r²SCAN single point, with a search for lower electronic states, in the DFT code (205 atoms): 75 s on one H100."]}